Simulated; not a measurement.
{"material": "amorphous SiO₂/largely crystalline HfO₂ with an oxide layer of 75% Ac and 25% Gd", "family": "dipole layers between amorphous silica and largely crystalline hafnia", "design": {"dopant": "Gd", "codopant": "Ac", "share": 75}, "added_cations_1e14_per_cm2": {"Ac": 5.44, "Gd": 1.81}, "method": "Learned potentials made this structure. NEP89 quenched the two films, and PET-MAD relaxed them, and then, with every mass set to 25 u, melted the middle of the stack at 5000 K, held it at 3200 K for 4.5 ps, cooled it to 1400 K in 9 ps and then to 100 K, and relaxed it. r²SCAN in VASP at 420 eV (PAW, Γ point, dipole correction) then relaxed it for up to 12 steps, towards 0.12 eV/Å. Atoms tagged 0 stayed where the potentials put them, and those tagged 2 moved as one body. A threshold shift is the vacuum step of a blank, which is the same stack with a layer of HfO₂, less this stack's. The learned potential is poor for open 4f shells, so it melted Y in place of Gd, and only the DFT relaxation tells the two apart. There Gd is trivalent, with its 4f electrons held in the core, so their levels are left out of the gap. Our DFT code has no PAW file of Eu, Gd or Yb with 4f in the core, so VASP calculated these cells. The undoped ones are our DFT code's.", "check_against_measurements": "This method missed its check: for six elements, differences between mean shifts were 0.32 V off, where 0.25 was allowed and predicting no change gives 0.44. That supports a large change's direction, and not its size. The other quantities are unchecked. No measured shift was compared for Ac. Measured with Gd alone, in other stacks: about −0.35 V from a cap of unknown dose, though +0.11 V without the gate's silicon overlayer (Caraveo-Frescas et al., Applied Physics Letters, 2012).", "limits": "There is no silicon channel, gate metal or fixed charge, and the layer was put at the interface by hand. The potentials have no explicit long-range electrostatics. PET-MAD's energies favour large dipoles more than r²SCAN's do, so it probably exaggerates differences between layers. The slab's free faces can set its gap. The melt's height is fixed by an assumed volume for each oxide, which the added thickness mostly repeats.", "note": "This is one small glass. Its step scatters from glass to glass by 0.6 to 1.2 V, depending on the layer, so only the mean of many is a prediction. A state's shares are of its weight inside VASP's PAW spheres, and another division would give other shares.", "zero_of_the_shifts": "The blank only adds HfO₂ to HfO₂, which should shift nothing, yet its vacuum step lies 0.26 ± 0.05 V from that of the stack with no layer, for an unknown cause. So the zero of these shifts is unsure by about that much, and those from the blank were mostly more negative than the measured ones.", "threshold_shift_of_all_cells_V": {"mean": -0.62, "standard_error": 0.065, "cells": 128, "mean_from_the_stack_with_no_layer": -0.355}, "r2SCAN": {"vacuum_step_hafnia_less_silica_eV": -2.718, "slab_gap_eV": 3.031, "highest_filled_state_shares": {"O": 0.92, "Si": 0.0, "Hf": 0.0, "Ac": 0.08, "Gd": 0.0}, "lowest_empty_state_shares": {"O": 0.16, "Si": 0.0, "Hf": 0.84, "Ac": 0.0, "Gd": 0.0}, "threshold_shift_V": 0.774, "largest_force_left_eV_per_angstrom": 0.151, "dopants": {"Ac": {"effective_coordination_number": 5.71, "oxygen_bond_angstrom": 2.548, "share_of_its_oxygens_on_Si": 0.61, "share_of_its_oxygens_on_Hf": 0.55}, "Gd": {"effective_coordination_number": 4.45, "oxygen_bond_angstrom": 2.227, "share_of_its_oxygens_on_Si": 0.78, "share_of_its_oxygens_on_Hf": 0.33}}, "Si_O_Si_bridges": 37, "oxygens_on_one_Si": 22, "O_O_bonds": 0}, "structure_from_the_learned_potentials": {"cell_angstrom": [10.5, 10.5, 30.0], "elements": "O O O O O Si Si O Si Si Si Si O O O O O O Si O O O Si O Si Si O Si Si O O O O O O Si O O O O Si O O O O Si Si Si O O O Si Si Si O O O O O O O Si O O O Si O O Si Si O O Hf Hf O Hf Hf O Hf O O O O O Hf O O O O Hf O O Hf Hf Hf Hf Hf O Hf O O Hf Hf O O O O O O O O Hf O O Hf O Hf O O O O O Hf O O Hf O O O O O Hf O O O O Hf O Hf O O O Hf O O Ac O Ac Gd O O O Ac O Ac O O O Gd Ac O O O Ac", "tags": "11100010101011010011110001001100010111001110101101010011110111000111000021212112221112111112212111112221211122222222222121111112212221112112122211111111111111111111", "positions_angstrom": [[6.444, 1.857, 12.017], [1.5, 8.152, 10.281], [4.085, 8.348, 10.683], [3.056, 2.138, 5.386], [9.836, 2.84, 7.679], [6.588, 8.017, 8.636], [0.13, 8.392, 11.131], [6.633, 6.939, 7.432], [2.94, 8.252, 9.522], [5.746, 5.693, 6.944], [5.185, 6.646, 13.942], [9.728, 3.36, 6.125], [9.68, 9.472, 10.37], [3.438, 1.075, 15.964], [7.892, 8.933, 8.481], [10.375, 0.927, 12.398], [4.562, 0.267, 6.554], [6.863, 2.815, 7.619], [9.359, 3.936, 13.228], [2.143, 2.019, 11.568], [6.053, 2.543, 14.993], [6.482, 7.367, 10.101], [1.737, 2.535, 6.22], [1.404, 1.349, 7.296], [3.181, 6.99, 6.799], [5.562, 8.028, 11.338], [0.522, 5.616, 8.628], [4.098, 9.515, 7.42], [0.184, 10.291, 13.526], [3.995, 3.39, 13.523], [2.936, 9.624, 8.572], [5.341, 8.984, 8.31], [10.031, 4.957, 6.25], [8.961, 2.685, 14.161], [1.696, 6.51, 6.398], [0.578, 2.051, 11.435], [6.37, 9.187, 12.072], [7.471, 6.598, 19.04], [3.284, 7.019, 8.434], [5.412, 4.876, 8.305], [3.152, 0.022, 14.79], [0.276, 1.823, 9.84], [9.973, 4.98, 14.387], [1.871, 3.975, 6.989], [5.743, 5.17, 14.302], [6.883, 3.196, 6.024], [2.845, 7.454, 15.524], [5.004, 3.764, 14.698], [3.531, 8.483, 6.298], [3.511, 6.725, 16.826], [0.426, 2.668, 5.264], [7.611, 5.426, 17.895], [5.512, 3.273, 8.419], [0.095, 1.511, 8.252], [9.758, 7.067, 11.434], [8.326, 4.948, 12.487], [3.577, 6.817, 14.225], [3.297, 9.034, 15.557], [6.562, 4.777, 5.895], [8.024, 3.198, 10.197], [1.536, 0.113, 14.392], [8.637, 10.106, 9.305], [9.449, 0.382, 8.154], [4.343, 6.039, 6.219], [8.344, 2.953, 5.417], [7.008, 2.051, 10.525], [5.511, 2.545, 9.871], [7.557, 0.594, 10.008], [0.892, 5.282, 7.09], [4.426, 1.811, 6.177], [4.299, 2.592, 7.6], [5.72, 2.302, 5.329], [7.425, 1.751, 24.306], [0.488, 1.878, 20.808], [2.172, 0.608, 24.725], [7.775, 6.734, 21.018], [3.925, 1.758, 24.305], [3.809, 5.374, 19.388], [8.792, 10.042, 16.759], [2.17, 5.862, 24.733], [0.422, 3.011, 22.726], [9.172, 8.301, 24.674], [8.849, 4.79, 21.039], [5.794, 9.922, 21.075], [3.758, 3.48, 20.46], [5.677, 0.608, 24.728], [6.521, 5.872, 16.84], [5.41, 6.766, 12.344], [2.223, 9.551, 21.113], [7.596, 0.101, 20.338], [9.108, 9.432, 21.111], [0.42, 5.537, 22.918], [3.92, 7.012, 24.303], [0.46, 8.745, 20.317], [9.173, 9.669, 23.196], [7.454, 3.244, 20.455], [0.542, 5.416, 20.194], [1.432, 3.562, 16.729], [10.49, 7.057, 17.158], [2.146, 4.421, 21.17], [9.17, 5.86, 24.736], [0.422, 1.754, 24.306], [5.674, 9.672, 23.2], [6.406, 1.68, 19.729], [5.672, 5.864, 24.732], [9.138, 5.368, 17.25], [1.785, 7.018, 20.623], [2.686, 1.687, 20.611], [7.425, 0.286, 22.908], [5.672, 3.05, 24.68], [9.173, 3.046, 24.688], [2.172, 9.675, 23.196], [2.169, 8.303, 24.669], [0.422, 8.263, 22.716], [7.423, 7.008, 24.305], [0.422, 0.29, 22.91], [9.172, 4.418, 23.213], [7.432, 3.009, 22.727], [5.669, 8.304, 24.675], [1.239, 7.235, 15.618], [3.923, 8.264, 22.717], [8.838, 1.738, 20.778], [2.93, 4.752, 17.482], [1.139, 5.756, 18.306], [4.272, 4.013, 16.159], [3.92, 10.316, 20.318], [8.924, 8.03, 16.289], [7.427, 8.258, 22.718], [3.921, 5.536, 22.92], [0.341, 8.635, 18.255], [3.926, 0.29, 22.912], [5.672, 4.424, 23.21], [2.174, 3.049, 24.68], [9.76, 7.02, 20.286], [5.664, 3.992, 21.08], [5.827, 6.748, 21.131], [0.421, 7.01, 24.302], [4.193, 8.413, 19.469], [3.872, 6.947, 20.674], [9.171, 0.603, 24.726], [0.366, 3.355, 19.593], [7.424, 5.536, 22.919], [2.17, 4.422, 23.209], [3.924, 3.011, 22.723], [4.173, 0.247, 13.561], [9.205, 5.147, 10.018], [9.814, 1.265, 16.843], [1.754, 1.301, 17.702], [4.138, 1.936, 12.087], [10.375, 3.485, 11.942], [6.954, 10.419, 16.169], [4.016, 0.34, 18.482], [5.723, 8.015, 17.269], [9.364, 10.034, 14.46], [5.508, 1.915, 17.271], [7.83, 9.814, 18.56], [0.439, 8.916, 12.662], [3.544, 3.052, 18.493], [9.845, 3.452, 16.114], [6.948, 0.394, 13.761], [7.385, 3.924, 18.525], [0.462, 0.304, 19.666], [6.126, 7.718, 14.73], [8.588, 6.954, 13.769]]}, "structure_after_r2SCAN": {"cell_angstrom": [10.5, 10.5, 30.0], "elements": "O O O O O Si Si O Si Si Si Si O O O O O O Si O O O Si O Si Si O Si Si O O O O O O Si O O O O Si O O O O Si Si Si O O O Si Si Si O O O O O O O Si O O O Si O O Si Si O O Hf Hf O Hf Hf O Hf O O O O O Hf O O O O Hf O O Hf Hf Hf Hf Hf O Hf O O Hf Hf O O O O O O O O Hf O O Hf O Hf O O O O O Hf O O Hf O O O O O Hf O O O O Hf O Hf O O O Hf O O Ac O Ac Gd O O O Ac O Ac O O O Gd Ac O O O Ac", "tags": "11100010101011010011110001001100010111001110101101010011110111000111000021212112221112111112212111112221211122222222222121111112212221112112122211111111111111111111", "positions_angstrom": [[6.617, 1.895, 12.008], [1.491, 8.088, 10.198], [4.083, 8.291, 10.695], [3.056, 2.138, 5.386], [9.836, 2.84, 7.679], [6.588, 8.017, 8.636], [0.188, 8.357, 11.124], [6.633, 6.939, 7.432], [2.951, 8.237, 9.516], [5.746, 5.693, 6.944], [5.4, 6.388, 13.838], [9.728, 3.36, 6.125], [9.707, 9.442, 10.391], [3.832, 0.757, 15.898], [7.892, 8.933, 8.481], [10.596, 0.832, 12.426], [4.562, 0.267, 6.554], [6.863, 2.815, 7.619], [9.621, 3.756, 13.32], [2.301, 1.914, 11.426], [6.335, 2.295, 14.847], [6.475, 7.322, 10.063], [1.737, 2.535, 6.22], [1.404, 1.349, 7.296], [3.181, 6.99, 6.799], [5.583, 7.962, 11.31], [0.522, 5.616, 8.628], [4.098, 9.515, 7.42], [0.467, 10.173, 13.509], [4.155, 3.173, 13.528], [2.936, 9.624, 8.572], [5.341, 8.984, 8.31], [10.031, 4.957, 6.25], [9.259, 2.46, 14.214], [1.696, 6.51, 6.398], [0.736, 1.953, 11.407], [6.399, 9.142, 11.996], [7.766, 6.267, 19.002], [3.284, 7.019, 8.434], [5.412, 4.876, 8.305], [3.427, -0.243, 14.705], [0.302, 1.792, 9.84], [10.287, 4.755, 14.47], [1.871, 3.975, 6.989], [6.015, 4.919, 14.125], [6.883, 3.196, 6.024], [3.129, 7.159, 15.478], [5.292, 3.527, 14.59], [3.531, 8.483, 6.298], [3.826, 6.451, 16.782], [0.426, 2.668, 5.264], [7.967, 5.142, 17.821], [5.512, 3.273, 8.419], [0.095, 1.511, 8.252], [9.788, 7.085, 11.544], [8.558, 4.758, 12.624], [3.804, 6.467, 14.188], [3.547, 8.748, 15.429], [6.562, 4.777, 5.895], [8.09, 3.182, 10.102], [1.784, -0.039, 14.439], [8.669, 10.076, 9.307], [9.449, 0.382, 8.154], [4.343, 6.039, 6.219], [8.344, 2.953, 5.417], [7.088, 2.051, 10.483], [5.57, 2.505, 9.855], [7.606, 0.566, 10.026], [0.892, 5.282, 7.09], [4.426, 1.811, 6.177], [4.299, 2.592, 7.6], [5.72, 2.302, 5.329], [7.836, 1.332, 24.185], [0.894, 1.502, 20.703], [2.584, 0.188, 24.604], [8.161, 6.337, 20.92], [4.336, 1.339, 24.184], [4.225, 4.979, 19.344], [9.106, 9.813, 16.601], [2.581, 5.442, 24.612], [0.833, 2.592, 22.606], [9.584, 7.882, 24.554], [9.252, 4.387, 20.951], [6.213, 9.544, 20.983], [4.165, 3.075, 20.341], [6.088, 0.188, 24.608], [6.992, 5.636, 16.68], [5.506, 6.65, 12.256], [2.651, 9.129, 21.025], [8.018, -0.266, 20.219], [9.497, 9.028, 21.016], [0.831, 5.117, 22.798], [4.331, 6.592, 24.182], [0.881, 8.344, 20.251], [9.584, 9.25, 23.076], [7.854, 2.851, 20.32], [0.95, 5.017, 20.073], [1.874, 3.235, 16.636], [10.867, 6.764, 17.16], [2.538, 3.97, 21.067], [9.581, 5.44, 24.615], [0.833, 1.335, 24.185], [6.085, 9.253, 23.079], [6.823, 1.303, 19.64], [6.083, 5.444, 24.612], [9.54, 5.108, 17.327], [2.195, 6.574, 20.599], [3.101, 1.276, 20.497], [7.836, -0.133, 22.787], [6.083, 2.63, 24.559], [9.584, 2.627, 24.568], [2.583, 9.256, 23.076], [2.58, 7.883, 24.548], [0.833, 7.843, 22.595], [7.834, 6.589, 24.184], [0.833, -0.13, 22.79], [9.583, 3.999, 23.093], [7.843, 2.59, 22.606], [6.08, 7.884, 24.554], [1.53, 6.95, 15.595], [4.334, 7.844, 22.596], [9.253, 1.364, 20.671], [3.325, 4.421, 17.403], [1.545, 5.386, 18.228], [4.683, 3.783, 16.107], [4.343, 9.903, 20.205], [9.325, 7.794, 16.335], [7.838, 7.839, 22.598], [4.332, 5.116, 22.799], [0.946, 8.237, 18.266], [4.337, -0.13, 22.792], [6.084, 4.004, 23.09], [2.585, 2.63, 24.56], [10.158, 6.616, 20.15], [6.076, 3.572, 20.991], [6.215, 6.306, 21.137], [0.832, 6.591, 24.182], [4.604, 8.0, 19.42], [4.278, 6.537, 20.605], [9.582, 0.183, 24.606], [0.768, 2.955, 19.461], [7.835, 5.116, 22.798], [2.581, 4.003, 23.088], [4.335, 2.592, 22.602], [4.335, 0.012, 13.418], [9.396, 5.052, 10.17], [10.177, 0.965, 16.837], [2.138, 0.92, 17.608], [4.298, 1.754, 12.011], [10.577, 3.364, 11.983], [7.269, 10.168, 16.049], [4.485, -0.077, 18.39], [6.055, 7.794, 17.143], [9.659, 9.832, 14.444], [5.876, 1.614, 17.137], [8.234, 9.504, 18.451], [0.755, 8.88, 12.574], [3.916, 2.692, 18.398], [10.239, 3.196, 16.165], [7.297, 0.299, 13.579], [7.736, 3.619, 18.431], [0.861, -0.103, 19.652], [6.345, 7.447, 14.653], [8.797, 6.749, 13.911]]}, "run_times": ["melt and quench of 2 cells with the learned potential PET-MAD, 64 runs (164 atoms): 2,941 to 5,178 s each on 4 vCPUs (AMD EPYC, Intel Xeon).", "r²SCAN relaxation in VASP, 128 runs (164 atoms): 1,108 to 4,688 s each on 16 vCPUs (AMD EPYC, Intel Xeon).", "HSE06 single point in VASP, 4 runs (164 atoms): 1,620 to 2,258 s each on 16 vCPUs (AMD EPYC, Intel Xeon)."]}